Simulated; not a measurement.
{"formula": "Tl3GdI6", "space_group": "C2", "property": "band gap", "method": {"name": "HSE06, without phonons or spin–orbit coupling, but for the values that name the coupling", "program": "dft", "known_error": "In our tests on ten halides of Tl or Pb, HSE06 without spin–orbit coupling missed the measured gap by 0.3 eV on average, either way."}, "notes": ["The least direct gap is taken within one spin.", "That is with the moments along c, and is only an estimate, since a magnet's band edges may be other states in the two methods.", "Coordinates of k are in the reciprocal axes of the conventional cell.", "The remaining notes are on the crystal's structure and ground state.", "r²SCAN+rVV10 can choose the wrong magnetic order, or give one to a crystal that really has none."], "caution": "The crystal's structure or ground state is in some doubt; see the notes after the results.", "structure": {"cell": {"a": 8.316, "b": 14.651, "c": 7.92, "beta": 112.74}, "sites": [["Tl", "2a", 0, 0, 0], ["Tl", "2a", 0, 0.341, 0], ["Tl", "2b", 0, 0.8455, 0.5], ["Gd", "2a", 0, 0.669, 0], ["I", "4c", 0.2166, 0.6677, 0.7619], ["I", "4c", 0.2446, 0.8148, 0.2469], ["I", "4c", 0.2369, 0.5244, 0.2523]], "relaxed_in": "r²SCAN+rVV10", "starting_structure": "a calculated one, made by putting other elements into a structure from the Materials Project or the Crystallography Open Database and relaxing it with the learned potential PET-OMat"}, "values": {"band_gap_eV": 3.28, "gap_type": "indirect", "valence_top_at": "zone-boundary point k = (0, 1, 0)", "conduction_bottom_at": "Γ", "least_direct_gap_eV": 3.49, "least_direct_gap_at": "zone-boundary point k = (0, 1, 0)", "band_gap_with_spin_orbit_eV": 2.98}, "ground_state": {"method": "r²SCAN+rVV10", "program": "dft", "energy_above_hull_meV_per_atom": 27, "band_gap_eV": 2.1, "band_gap_with_spin_orbit_eV": 1.8, "magnetic_order": "ferromagnetic", "kind_of_order_is_decided_in_this_method": false}, "notes_on_the_results": {"notes": ["Both edges belong to the majority spin.", "The gap with spin–orbit coupling is HSE06's, less the 0.30 eV that the coupling takes from the gap in r²SCAN+rVV10 on this structure.", "The remaining notes are on the crystal's structure and ground state.", "The magnetic order is undecided, since the lowest states are too close to rank with confidence. The spins lie 7.9 Å or more apart and hardly couple, so they would be paramagnetic at all but the lowest temperatures."]}, "run_times": {"this_property": ["HSE06 single point with band energies (10 atoms, 3×3×3 k-mesh, bands at 7 k-points, spin-polarised): 1.8 min on 16 vCPUs (Intel Xeon)."]}}